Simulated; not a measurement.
{"material": "amorphous SiO₂/largely crystalline HfO₂ with an oxide layer of 50% Ge and 50% Ra", "family": "dipole layers between amorphous silica and largely crystalline hafnia", "design": {"dopant": "Ra", "codopant": "Ge", "share": 50}, "added_cations_1e14_per_cm2": {"Ge": 3.63, "Ra": 3.63}, "method": "Learned potentials made this structure. NEP89 quenched the two films, and PET-MAD relaxed them, and then, with every mass set to 25 u, melted the middle of the stack at 5000 K, held it at 3200 K for 4.5 ps, cooled it to 1400 K in 9 ps and then to 100 K, and relaxed it. r²SCAN at 500 eV (PAW, Γ point, dipole correction) then relaxed it for up to 12 steps, towards 0.12 eV/Å. Atoms tagged 0 stayed where the potentials put them, and those tagged 2 moved as one body. The undoped stacks' and crystalline oxides' values were calculated beforehand in the DFT code, with the same PAW files. A threshold shift is the vacuum step of a blank, which is the same stack with a layer of HfO₂, less this stack's.", "check_against_measurements": "This method missed its check: for six elements, differences between mean shifts were 0.32 V off, where 0.25 was allowed and predicting no change gives 0.44. That supports a large change's direction, and not its size. The other quantities are unchecked. No measured shift was compared for Ge. No measured shift was compared for Ra.", "limits": "There is no silicon channel, gate metal or fixed charge, and the layer was put at the interface by hand. The potentials have no explicit long-range electrostatics. PET-MAD's energies favour large dipoles more than r²SCAN's do, so it probably exaggerates differences between layers. The slab's free faces can set its gap. The melt's height is fixed by an assumed volume for each oxide, which the added thickness mostly repeats.", "note": "This is one small glass. Its step scatters from glass to glass by 0.6 to 1.2 V, depending on the layer, so only the mean of many is a prediction. A state's shares are as the DFT code divides it among the atoms, and another division would give other shares.", "zero_of_the_shifts": "The blank only adds HfO₂ to HfO₂, which should shift nothing, yet its vacuum step lies 0.26 ± 0.05 V from that of the stack with no layer, for an unknown cause. So the zero of these shifts is unsure by about that much, and those from the blank were mostly more negative than the measured ones.", "threshold_shift_of_all_cells_V": {"mean": -0.895, "standard_error": 0.082, "cells": 118, "mean_from_the_stack_with_no_layer": -0.644}, "r2SCAN": {"vacuum_step_hafnia_less_silica_eV": -1.0, "slab_gap_eV": 3.951, "highest_filled_state_shares": {"O": 0.94, "Si": 0.02, "Hf": 0.0, "Ra": 0.01, "Ge": 0.03}, "lowest_empty_state_shares": {"O": 0.61, "Si": 0.12, "Hf": 0.08, "Ra": 0.03, "Ge": 0.15}, "threshold_shift_V": -0.369, "largest_force_left_eV_per_angstrom": 0.076, "dopants": {"Ge": {"effective_coordination_number": 4.38, "oxygen_bond_angstrom": 1.798, "share_of_its_oxygens_on_Si": 0.41, "share_of_its_oxygens_on_Hf": 0.59}, "Ra": {"effective_coordination_number": 6.87, "oxygen_bond_angstrom": 2.841, "share_of_its_oxygens_on_Si": 0.4, "share_of_its_oxygens_on_Hf": 0.68}}, "Si_O_Si_bridges": 40, "oxygens_on_one_Si": 16, "O_O_bonds": 0}, "structure_from_the_learned_potentials": {"cell_angstrom": [10.5, 10.5, 30.0], "elements": "O O Si O O O O Si Si O O Si O O O Si O O Si Si Si O O Si O O O Si O O Si Si O O O O O Si Si O O O Si Si O O Si O O Si O O O O O O O O O Si O Si Si O O O O Si Si O O Si Hf O O O Hf Hf O O O Hf O Hf O Hf Hf O O Hf Hf O O O O Hf O O O O Hf Hf O Hf Hf O O O O O O O O O Hf Hf Hf Hf O O O O O Hf O O Hf O O O O Hf O O O Hf Hf O O O Hf O O O O O Ra O O Ge O Ra Ra O Ge Ge O Ge O O O O O Ra", "tags": "10001011101011000110110111110011001110110101000100010101111001010000100011221212111121222222212221121212211211221112122212211111111212221122122111111111111111111111", "positions_angstrom": [[10.01, 5.494, 15.667], [0.514, 7.755, 8.201], [7.578, 5.099, 6.239], [5.448, 2.96, 7.593], [10.057, 0.244, 11.698], [6.96, 9.418, 6.022], [9.96, 6.185, 10.066], [9.008, 10.408, 15.03], [2.973, 0.332, 9.73], [1.35, 4.02, 5.655], [6.087, 7.673, 19.827], [0.034, 3.964, 6.639], [1.706, 1.054, 10.432], [2.233, 2.189, 17.125], [3.249, 5.728, 5.885], [6.077, 6.374, 8.493], [7.47, 6.648, 5.665], [2.087, 4.884, 16.778], [1.076, 0.725, 11.867], [3.808, 7.034, 6.649], [2.637, 3.407, 16.174], [9.406, 3.865, 11.101], [5.039, 7.69, 5.82], [8.528, 0.346, 12.133], [1.687, 3.128, 14.872], [7.972, 1.846, 12.478], [7.498, 2.343, 9.803], [5.219, 4.868, 10.844], [6.71, 7.757, 7.926], [0.316, 5.029, 7.831], [7.862, 0.802, 9.4], [5.408, 7.425, 16.745], [4.504, 6.445, 8.023], [2.979, 3.756, 7.726], [1.044, 2.12, 12.662], [3.828, 10.023, 10.85], [9.718, 3.533, 14.059], [4.164, 3.02, 8.55], [0.42, 2.467, 14.092], [9.117, 5.858, 12.667], [4.05, 3.232, 5.402], [2.03, 6.128, 9.612], [5.555, 2.891, 5.987], [10.07, 5.323, 11.456], [9.461, 0.794, 8.833], [3.743, 1.508, 8.959], [9.966, 0.881, 7.304], [4.378, 9.134, 13.277], [0.534, 10.145, 6.991], [2.902, 4.169, 6.135], [2.411, 9.718, 8.73], [6.017, 6.107, 10.094], [6.595, 4.036, 5.475], [6.43, 4.192, 11.742], [0.008, 2.388, 7.027], [8.376, 9.959, 13.503], [7.744, 10.37, 10.765], [3.917, 5.516, 11.593], [1.922, 10.084, 12.634], [0.559, 6.25, 8.842], [9.084, 4.483, 6.074], [3.241, 9.212, 12.185], [1.488, 8.949, 7.645], [4.596, 3.778, 9.882], [8.576, 0.774, 6.494], [6.12, 1.372, 5.812], [6.996, 5.216, 7.774], [7.029, 0.372, 6.748], [2.436, 6.214, 11.203], [2.605, 8.134, 6.759], [6.599, 0.377, 8.372], [6.583, 7.89, 6.302], [1.684, 2.106, 19.155], [3.441, 9.034, 20.921], [6.565, 5.602, 24.59], [1.646, 0.354, 22.784], [4.247, 3.803, 20.544], [2.757, 9.1, 23.066], [8.172, 6.836, 14.809], [9.423, 3.852, 22.585], [7.761, 5.521, 17.27], [1.749, 5.493, 18.981], [5.5, 10.211, 19.065], [9.661, 3.912, 20.503], [4.122, 2.104, 24.554], [8.841, 7.214, 16.637], [0.17, 0.35, 24.171], [4.176, 0.354, 22.59], [9.371, 2.103, 24.545], [2.76, 2.103, 23.074], [8.007, 5.601, 23.062], [9.37, 5.606, 24.541], [6.566, 9.096, 24.59], [3.015, 2.087, 20.951], [1.314, 2.102, 24.598], [5.421, 0.348, 24.175], [4.173, 3.85, 22.59], [0.241, 9.186, 20.297], [2.901, 0.495, 18.965], [6.892, 3.849, 22.783], [4.182, 7.206, 20.4], [5.42, 7.348, 24.168], [2.884, 7.135, 18.9], [5.421, 3.85, 24.176], [8.008, 2.1, 23.067], [8.305, 5.735, 20.913], [2.98, 5.546, 20.939], [1.643, 3.852, 22.784], [5.531, 5.267, 20.321], [2.998, 3.861, 19.011], [9.42, 7.35, 22.578], [6.893, 0.35, 22.78], [8.587, 7.497, 18.84], [4.376, 8.618, 16.736], [5.996, 4.635, 16.324], [0.168, 3.851, 24.173], [7.15, 9.192, 19.052], [2.757, 5.603, 23.068], [1.312, 5.604, 24.592], [9.424, 0.355, 22.583], [0.369, 3.83, 18.827], [4.171, 7.349, 22.584], [6.565, 2.098, 24.594], [4.182, 0.355, 20.402], [8.027, 3.854, 19.256], [8.23, 2.113, 20.916], [9.674, 0.48, 20.343], [5.528, 2.186, 20.216], [0.139, 0.888, 18.602], [7.954, 0.702, 18.909], [0.408, 6.786, 17.57], [0.168, 7.351, 24.165], [8.203, 9.215, 20.837], [1.64, 7.352, 22.773], [4.123, 9.099, 24.54], [8.007, 9.1, 23.06], [7.102, 5.877, 19.21], [0.297, 2.166, 20.791], [6.891, 7.35, 22.773], [1.314, 9.098, 24.59], [9.742, 7.538, 20.543], [9.372, 9.102, 24.535], [4.121, 5.604, 24.545], [0.319, 5.821, 20.392], [2.659, 7.74, 11.68], [1.159, 5.425, 11.911], [9.205, 2.778, 16.872], [10.296, 1.03, 14.756], [6.907, 8.207, 17.086], [7.076, 2.274, 19.345], [1.841, 7.388, 15.099], [6.331, 7.582, 13.075], [1.79, 9.229, 17.314], [5.51, 6.458, 15.416], [8.819, 5.173, 14.308], [7.823, 3.15, 11.31], [7.855, 0.72, 15.772], [1.136, 6.185, 15.989], [9.496, 9.11, 15.904], [5.359, 6.105, 17.802], [4.235, 3.584, 15.885], [7.353, 4.282, 14.885], [6.401, 2.847, 17.653], [5.301, 0.68, 16.181]]}, "structure_after_r2SCAN": {"cell_angstrom": [10.5, 10.5, 30.0], "elements": "O O Si O O O O Si Si O O Si O O O Si O O Si Si Si O O Si O O O Si O O Si Si O O O O O Si Si O O O Si Si O O Si O O Si O O O O O O O O O Si O Si Si O O O O Si Si O O Si Hf O O O Hf Hf O O O Hf O Hf O Hf Hf O O Hf Hf O O O O Hf O O O O Hf Hf O Hf Hf O O O O O O O O O Hf Hf Hf Hf O O O O O Hf O O Hf O O O O Hf O O O Hf Hf O O O Hf O O O O O Ra O O Ge O Ra Ra O Ge Ge O Ge O O O O O Ra", "tags": "10001011101011000110110111110011001110110101000100010101111001010000100011221212111121222222212221121212211211221112122212211111111212221122122111111111111111111111", "positions_angstrom": [[10.071, 5.846, 15.634], [0.514, 7.755, 8.201], [7.578, 5.099, 6.239], [5.448, 2.96, 7.593], [10.056, 0.489, 11.722], [6.96, 9.418, 6.022], [9.933, 6.252, 10.021], [8.987, 10.852, 15.07], [2.937, 0.357, 9.737], [1.35, 4.02, 5.655], [6.105, 8.305, 19.77], [0.034, 3.964, 6.639], [1.698, 1.137, 10.429], [2.236, 2.768, 17.089], [3.249, 5.728, 5.885], [6.077, 6.374, 8.493], [7.47, 6.648, 5.665], [2.149, 5.434, 16.675], [1.091, 0.911, 11.904], [3.808, 7.034, 6.649], [2.649, 3.94, 16.089], [9.332, 4.004, 11.092], [5.039, 7.69, 5.82], [8.534, 0.553, 12.178], [1.688, 3.587, 14.799], [7.928, 2.03, 12.493], [7.513, 2.406, 9.776], [5.151, 4.937, 10.841], [6.71, 7.757, 7.926], [0.316, 5.029, 7.831], [7.86, 0.849, 9.416], [5.45, 7.959, 16.688], [4.504, 6.445, 8.023], [2.979, 3.756, 7.726], [1.099, 2.329, 12.676], [3.772, 10.06, 10.858], [9.738, 3.91, 13.953], [4.164, 3.02, 8.55], [0.435, 2.84, 14.052], [9.037, 6.109, 12.574], [4.05, 3.232, 5.402], [2.017, 6.134, 9.607], [5.555, 2.891, 5.987], [10.006, 5.453, 11.447], [9.461, 0.794, 8.833], [3.743, 1.508, 8.959], [9.966, 0.881, 7.304], [4.325, 9.126, 13.236], [0.534, 10.145, 6.991], [2.902, 4.169, 6.135], [2.411, 9.718, 8.73], [6.002, 6.144, 10.089], [6.595, 4.036, 5.475], [6.344, 4.248, 11.736], [0.008, 2.388, 7.027], [8.411, 10.247, 13.583], [7.754, 10.486, 10.827], [3.86, 5.616, 11.568], [1.913, 10.248, 12.663], [0.559, 6.25, 8.842], [9.084, 4.483, 6.074], [3.164, 9.27, 12.201], [1.488, 8.949, 7.645], [4.558, 3.838, 9.86], [8.576, 0.774, 6.494], [6.12, 1.372, 5.812], [6.996, 5.216, 7.774], [7.029, 0.372, 6.748], [2.376, 6.302, 11.206], [2.605, 8.134, 6.759], [6.599, 0.377, 8.372], [6.583, 7.89, 6.302], [1.716, 2.712, 19.117], [3.49, 9.677, 20.914], [6.622, 6.258, 24.571], [1.703, 1.01, 22.765], [4.261, 4.451, 20.515], [2.814, 9.757, 23.047], [8.308, 7.278, 14.742], [9.48, 4.509, 22.566], [7.78, 6.067, 17.257], [1.756, 6.114, 18.896], [5.562, 10.839, 19.066], [9.704, 4.552, 20.468], [4.18, 2.76, 24.535], [8.879, 7.698, 16.595], [0.228, 1.007, 24.152], [4.233, 1.011, 22.571], [9.428, 2.76, 24.526], [2.817, 2.76, 23.056], [8.064, 6.258, 23.043], [9.427, 6.263, 24.522], [6.624, 9.753, 24.571], [3.046, 2.731, 20.93], [1.371, 2.758, 24.579], [5.479, 1.004, 24.156], [4.23, 4.507, 22.572], [0.263, 9.818, 20.303], [2.953, 1.115, 18.924], [6.949, 4.506, 22.764], [4.195, 7.847, 20.357], [5.477, 8.005, 24.149], [2.888, 7.761, 18.876], [5.478, 4.506, 24.157], [8.066, 2.757, 23.049], [8.338, 6.38, 20.902], [3.021, 6.189, 20.927], [1.7, 4.508, 22.766], [5.56, 5.9, 20.298], [3.017, 4.494, 18.978], [9.478, 8.007, 22.56], [6.95, 1.006, 22.762], [8.635, 8.087, 18.806], [4.396, 9.132, 16.703], [6.013, 5.157, 16.302], [0.225, 4.508, 24.154], [7.194, 9.791, 18.979], [2.814, 6.26, 23.049], [1.37, 6.26, 24.573], [9.482, 1.012, 22.564], [0.392, 4.438, 18.794], [4.228, 8.005, 22.565], [6.623, 2.754, 24.575], [4.214, 0.993, 20.362], [8.058, 4.476, 19.263], [8.26, 2.743, 20.915], [9.699, 1.108, 20.314], [5.558, 2.833, 20.206], [0.174, 1.486, 18.588], [7.989, 1.334, 18.896], [0.444, 7.296, 17.47], [0.225, 8.007, 24.146], [8.225, 9.831, 20.798], [1.697, 8.008, 22.754], [4.18, 9.756, 24.522], [8.064, 9.757, 23.041], [7.129, 6.494, 19.183], [0.322, 2.796, 20.764], [6.948, 8.007, 22.754], [1.372, 9.755, 24.571], [9.761, 8.173, 20.52], [9.429, 9.758, 24.517], [4.178, 6.26, 24.527], [0.351, 6.463, 20.332], [2.5, 7.845, 11.641], [1.091, 5.52, 11.906], [9.225, 3.272, 16.846], [10.282, 1.453, 14.78], [6.94, 8.735, 17.049], [7.106, 2.904, 19.332], [1.735, 7.904, 14.944], [6.479, 7.894, 12.938], [1.777, 9.819, 17.195], [5.596, 6.978, 15.376], [8.864, 5.572, 14.291], [7.764, 3.273, 11.284], [7.82, 1.163, 15.771], [1.14, 6.676, 15.874], [9.52, 9.6, 15.973], [5.389, 6.649, 17.766], [4.25, 4.085, 15.807], [7.386, 4.745, 14.886], [6.427, 3.449, 17.658], [5.24, 1.223, 16.322]]}, "run_times": ["melt and quench of 2 cells with the learned potential PET-MAD, 64 runs (164 atoms): 2,034 to 4,594 s each on 4 vCPUs (AMD EPYC, Intel Xeon).", "r²SCAN relaxation, 128 runs (164 atoms): 271 to 3,019 s each on 16 vCPUs (AMD EPYC, Intel Xeon).", "HSE06 single point, 4 runs (164 atoms): 438 to 837 s each on 16 vCPUs (AMD EPYC, Intel Xeon)."]}